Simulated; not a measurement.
{"fragment": "Ni(CO)4", "formula": "NiC4O4", "face": "NiSi(010)", "about": "Part of a network of reactions for the thermal atomic layer deposition of NiSi on itself. The slab was cut from the crystal at rev-vdW-DF2's lattice (a = 5.156, b = 3.364, c = 5.600 Å), and is 6.7 Å thick, with its lowest 40% of atoms held and Ni and Si outermost. In rev-vdW-DF2 its surface energy is 16% above that of the lowest face that was tried, (111), at chemical potentials midway between those of the film's equilibria with its two neighbouring solids. In rev-vdW-DF2's tests of this slab with Cl, CO and an adatom, a finer k-mesh than the energies' moved an energy of adsorption by up to 0.01 eV (0.9%), a wider cell (where the site was the same) by 0.05 eV (3.9%), and more held layers by 0.03 eV (2.3%), where the percentages are of those energies' mean size. Large adsorbates in the wide cell also shift the top atoms sideways, by up to 0.5 Å, which those tests don't cover. ", "method": "Plane-wave PAW DFT. rev-vdW-DF2 made the structures and vibrations, from starts that learned potentials proposed, and r²SCAN+rVV10, optB88-vdW and RPBE are single points on those structures. optB88-vdW is close kin to rev-vdW-DF2, so their agreement shows little, and RPBE has no dispersion, so it binds large fragments too weakly. A star marks what is adsorbed. Each fragment is alone in its cell on a clean face, where a film that grows is crowded and rough. Energies are electronic, with no zero-point energy unless they say so. The slab is Ni40Si40, with its lowest 32 atoms held, in a cell of 1.16 nm² by 27.5 Å, with a dipole correction. Its k-mesh is 2×2 shifted for structures and 3×3 shifted for energies, which are extrapolated from a Gaussian smearing of 0.2 eV. Each energy had a search for lower electronic states. rev-vdW-DF2's also tested for a magnet, and the other methods have spin only where it found one. Free molecules and solids were relaxed in rev-vdW-DF2 too, in cells and meshes of their own, and each method has one cutoff for them and the slab. Atoms count as bonded within 1.22 times the sum of their covalent radii plus 0.1 Å, and hollows of different stacking aren't told apart. Wavenumbers are with the slab held still, so by the reduced mass the stretch of a bond to one of its atoms is too low, by up to about half where that atom is much the lighter.", "search": "The learned potential PET-MAD relaxed 112 starts, which were made by bringing the free molecule down onto the face, and as that could put its centre on the slab, 72 more that were docked. It then tried 96 changes to the lowest. Another learned potential relaxed 144 more starts. DFT relaxed 5 of the proposed structures.", "known_errors": ["Against 9 binding energies of H, O and small molecules on Ru, Rh and Ir, derived from measurements, the mean absolute error was 0.33 eV (29% of the mean size) in rev-vdW-DF2, 0.49 (43%) in r²SCAN+rVV10, 0.33 (29%) in optB88-vdW and 0.29 (25%) in RPBE. In rev-vdW-DF2, all of them were too strong. RPBE's error is mostly that of NH₃ and two alkanes, which it binds too weakly or not at all. In rev-vdW-DF2, 7 differences between them of over 0.2 eV (0.61 on average) were 25% off, and 100% had the right sign. So rev-vdW-DF2 missed our pass mark (0.2 eV and 25%, with differences under 50% off and 85% right in sign). Trends between faces are barely tested. No measured case had a halogen, a precursor or a large ligand, or was on Mo or a compound.", "In all 26 whole reactions that were checked against tabulated enthalpies (of metal halides, carbonyls and RuO₄), all four methods put the way from the gaseous precursor to the film too far uphill, by a mean 1.6 to 1.9 eV a molecule (47% to 57% of the mean size). Their spread doesn't show this error, and how it's shared among the steps is unknown.", "A random 75 early fragments were searched again, about three times as hard and from another seed. In rev-vdW-DF2 that found a state over 0.1 eV lower (3% of a mean formation energy) in 6 of them, by at most 0.8 eV. The larger ones among them had had about 50 to 65 starts on PET-MAD, where later ones have 112."], "first_starts_that_became_something_else_on_PET-MAD": {"Ni(CO)3* + CO*": 34, "Ni(CO)2* + 2 CO*": 1}, "adsorption_energy_eV": {"reaction": "Ni(CO)4(g) → Ni(CO)4*", "rev-vdW-DF2": -1.56, "r²SCAN+rVV10": -1.94, "optB88-vdW": -1.48, "RPBE": 0.01, "range": "1.95 eV, 156% of their mean size (0.46 eV without RPBE)", "signs": "too near zero to tell"}, "formation_energy_eV": {"reaction": "Ni(solid) + 4 CH4(g) + 4 H2O(g) → Ni(CO)4* + 12 H2(g)", "rev-vdW-DF2": 6.59, "r²SCAN+rVV10": 7.37, "optB88-vdW": 6.29, "RPBE": 8.23, "range": "1.94 eV, 27% of their mean size (1.08 eV without RPBE)", "signs": "agree"}, "desorption": {"about": "Whole, by detailed balance with an ideal gas, assuming that every collision sticks with no barrier, on 15 sites a nm². It may react sooner. The adsorbate's atoms vibrate harmonically on a rigid slab, with imaginary modes and those under 50 cm⁻¹ raised to that, which understates the entropy of what is loosely bound.", "°C": [200, 300, 400], "rev-vdW-DF2_zero_point_change_on_adsorbing_eV": -0.03, "free_energy_of_adsorption_at_10_Pa_eV": {"rev-vdW-DF2": [-0.16, 0.13, 0.43], "r²SCAN+rVV10": [-0.54, -0.25, 0.05], "optB88-vdW": [-0.08, 0.22, 0.51]}, "log10_rate_constant_per_s": {"rev-vdW-DF2": [2.1, 4.9, 6.9], "r²SCAN+rVV10": [-2.0, 1.6, 4.1], "optB88-vdW": [3.0, 5.7, 7.5], "range": [5.0, 4.1, 3.4]}, "unbound_at_this_structure_or_too_weakly_bound_for_a_rate_in": ["RPBE"]}, "in_rev-vdW-DF2": {"bonded": "Ni to 2 Ni and 1 Si; C to 1 Si; C to 1 Ni and 2 Si; O to 1 Si; C to 1 Ni", "bonds_to_the_slab_Å": {"Ni1–Ni(s)": [2.5, 2.55], "Ni1–Si(s)": [2.67], "C2–Si(s)": [2.0], "C4–Si(s)": [1.93, 2.16], "C4–Ni(s)": [2.02], "O5–Si(s)": [1.72], "C8–Ni(s)": [1.93]}, "own_bonds_Å": {"Ni1–C2": 1.94, "C2–O3": 1.17, "Ni1–C4": 2.04, "C4–O5": 1.43, "Ni1–C6": 1.78, "C6–O7": 1.14, "Ni1–C8": 1.97, "C8–O9": 1.17}, "bader_charge_e": -2.24, "bader_charges_e": {"Ni1": 0.5, "C2": 0.47, "O3": -1.05, "C4": -0.56, "O5": -1.25, "C6": 1.02, "O7": -1.08, "C8": 0.8, "O9": -1.08}, "work_function_eV": {"clean": 5.01, "with_it": 5.25}, "d_band_centre_of_the_bonded_atoms_when_clean_eV": -1.77, "largest_move_of_a_slab_atom_Å": 0.17, "wavenumbers_cm-1": "47 52 63 73 87 113 145 195 196 240 260 296 321 348 362 369 379 404 435 463 494 575 601 868 1813 1876 2065", "poses_and_their_eV_above_it_on_the_structures_mesh": [["Ni to 2 Ni and 1 Si; C to 1 Si; C to 1 Ni and 2 Si; O to 1 Si; C to 1 Ni", 0.0], ["Ni to 2 Ni; C to 1 Ni; C to 1 Si; O to 1 Si (×2); C to 1 Ni and 1 Si", 0.12], ["Ni to 2 Ni and 1 Si; C to 1 Ni; C to 1 Ni and 1 Si; O to 1 Si", 0.23], ["no bond to the slab", 1.2]], "structure_Å": "Ni1 0.00 0.00 1.80; C2 1.20 1.51 1.90; O3 1.90 1.95 2.73; C4 1.07 -1.46 0.85; O5 1.41 -2.71 1.45; C6 0.16 -0.69 3.44; O7 0.28 -1.15 4.48; C8 -1.61 1.11 2.00; O9 -2.27 1.59 2.84; Si(s) 0.65 1.87 0.01; Ni(s) -1.52 0.98 0.08; Ni(s) -0.73 -1.57 -0.07; Si(s) 2.62 -0.68 0.01; Si(s) 0.65 -3.44 0.10"}, "run_times": ["a search for a fragment's poses with the learned potential PET-MAD (89 atoms): 2,335 s on 16 vCPUs (Intel Xeon).", "relaxations with a learned potential, and not DFT (89 atoms): 29 s on one shared H100.", "rev-vdW-DF2 relaxation of a slab, 6 runs (80 to 89 atoms): 40 to 636 s each on 16 vCPUs (AMD EPYC, Intel Xeon).", "rev-vdW-DF2 single point on a slab, with a search for lower electronic states, 3 runs (80 to 89 atoms): 29 to 450 s each on 16 vCPUs (AMD EPYC, Intel Xeon).", "r²SCAN+rVV10 single point on a slab, with a search for lower electronic states, 2 runs (80 to 89 atoms): 230 to 288 s each on 16 vCPUs (Intel Xeon).", "optB88-vdW single point on a slab, with a search for lower electronic states, 2 runs (80 to 89 atoms): 79 to 247 s each on 16 vCPUs (Intel Xeon).", "RPBE single point on a slab, with a search for lower electronic states, 2 runs (80 to 89 atoms): 53 to 117 s each on 16 vCPUs (AMD EPYC, Intel Xeon).", "rev-vdW-DF2 force constants of an adsorbate by finite differences in the DFT code, 2 runs (89 atoms): 728 to 804 s each on 16 vCPUs (Intel Xeon)."]}